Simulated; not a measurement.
{"formula": "Mn2SiB2", "space_group": "Cmmm", "property": "plasma frequency and Fermi velocity", "method": {"name": "r²SCAN", "program": "The DFT code and BoltzTraP2 26.3.1", "known_error": "In our tests on 28 metals, its plasma frequencies missed the measured ones by 13% in the median and were mostly too high, most of all in the magnets Fe and FeSn, at 1.7 and 2.6 times the measured."}, "notes": ["The sums over the Fermi surface are at 300 K, without spin–orbit coupling. The plasma frequency is Drude's, unscreened. All electrons are taken to have one mean free path λ, which isn't calculated. Correlations that make electrons heavier are left out.", "These are the figures of the magnetic order that is given, and can change much with that order.", "The remaining notes are on the crystal's structure and ground state.", "r²SCAN can give a metal moments that are too large, or that the real one lacks, and can choose the wrong order."], "caution": "Some of these results are doubtful; see the notes after them.", "values": {"plasma_frequency_eV": 2.59, "rms_fermi_velocity_1e5_m_per_s": 3.8, "resistivity_times_mean_free_path_1e-16_ohm_m2": 29.4, "lowest_plasma_frequency_eV": 2.53, "highest_plasma_frequency_eV": 2.64, "resistivity_times_mean_free_path_along_best_axis_1e-16_ohm_m2": 27.7, "resistivity_times_mean_free_path_along_worst_axis_1e-16_ohm_m2": 31.6}, "structure": {"cell": {"a": 2.98, "b": 10.294, "c": 2.963}, "sites": [["Mn", "4i", 0, 0.1357, 0], ["Si", "2c", 0.5, 0, 0.5], ["B", "4j", 0, 0.295, 0.5]], "relaxed_in": "r²SCAN", "starting_structure": "a calculated one from the Open Quantum Materials Database"}, "ground_state": {"method": "r²SCAN", "program": "dft", "energy_above_hull_meV_per_atom": 77, "magnetic_order": "antiferromagnetic"}, "notes_on_the_results": {"notes": ["The plasma frequency is 2.64 eV along b, 2.61 along a and 2.53 along c, with a root mean square of 2.59. On their own k-mesh, these sums have 0.16 states per eV and atom at the Fermi level.", "The resistivity times λ is 27.7 × 10⁻¹⁶ Ω m² along b, 29.3 along a and 31.6 along c, with a harmonic mean of 29.4.", "A check of the slopes at some points suggests that the interpolation makes the plasma frequency about 4% too low."]}, "run_times": {"this_property": ["r²SCAN single point with band energies, 31 runs (10 atoms, 1,120 k-points, spin-polarised): from 12 s (bands at 320 k-points) to 34 s (bands at 1,080 k-points) on 16 vCPUs, summing to 12 min.", "BoltzTraP2, band interpolation and Boltzmann transport, 4 runs (10 atoms, 8 bands): from 4 s (168 irreducible k-points) to 35 s (2,576 irreducible k-points) on 4 vCPUs (Intel Xeon), summing to 52 s.", "BoltzTraP2, band interpolation and Boltzmann transport, 2 runs (10 atoms, 8 bands): 3.8 min (7,040 irreducible k-points) and 12 min (14,039 irreducible k-points) on 32 vCPUs.", "Together these used 12 vCPU-hours."]}}